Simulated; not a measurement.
{"formula": "NdB3O6", "space_group": "C2/c", "property": "point defect", "of": {"defect": "O vacancy", "site": ["O", "8f", 0.1056, 0.1118, 0.712]}, "method": {"name": "r²SCAN supercell at one k-point, searched from several starting structures in PBEsol, corrected for its size, and set against HSE06's band edges", "program": "VASP 6.6.1, with our DFT code for the band edges and the permittivity, and pydefect 0.10.1 for the correction", "known_error": "Seven anion vacancies' levels were 0.6 eV from measured ones on average; formation energies were 0.5 eV off for Schottky and Frenkel pairs, nearly all in halides, and a like calculation of neutral oxygen vacancies was 0.8 eV off."}, "notes": ["Aligned by the mean electrostatic potential, HSE06's valence-band top lies 0.86 eV below r²SCAN's, and its conduction-band bottom 0.28 eV above r²SCAN's, whose gap is 6.24 eV with the supercell's settings. The 4f electrons of Nd are held in the core, so any band edge, level or trapping that they would bring is left out. Unless it is said below, a deep level stays put while those edges move, so its depth changes by that edge's shift.", "The remaining notes are on the crystal's structure and ground state.", "A real form can lie above another if it is made at high pressure or temperature. DFT can also misrank two forms, as r²SCAN puts rutile above anatase, and hcp Co above bcc.", "Nd is calculated as trivalent, with its 4f electrons held in the core, so their moment and levels are left out. Its PAW file is pslibrary's, regenerated with an added f projector that was set by agreement with VASP.", "The gap in r²SCAN is usually too narrow, but the 4f levels that are left out, above all Pr's and Tb's, can really lie inside a wide gap, and make the real one narrower still."], "caution": "The crystal's structure or ground state is in some doubt; see the notes after the results.", "structure": {"cell": {"a": 9.8, "b": 8.102, "c": 6.37, "beta": 126.56}, "sites": [["Nd", "4e", 0, 0.1984, 0.25], ["B", "4e", 0, 0.7791, 0.25], ["B", "8f", 0.2254, 0.433, 0.0839], ["O", "8f", 0.1022, 0.3123, 0.9926], ["O", "8f", 0.1056, 0.1118, 0.712], ["O", "8f", 0.2006, 0.4121, 0.5009]], "relaxed_in": "r²SCAN", "starting_structure": "a measured one from the Crystallography Open Database"}, "values": {"host_band_gap_eV": 7.38, "stable_charges": [2, 0, -1, -2], "transition_levels": [{"charges": "+2/0", "above_valence_band_eV": 3.75, "below_conduction_band_eV": 3.63}, {"charges": "0/-1", "above_valence_band_eV": 6.12, "below_conduction_band_eV": 1.26}, {"charges": "-1/-2", "above_valence_band_eV": 6.27, "below_conduction_band_eV": 1.11}], "formation_energy_with_fermi_level_at_valence_band_top_eV": {"+2": -5.58, "+1": -1.17, "0": 1.92, "-1": 8.04, "-2": 14.31}, "formation_energy_with_fermi_level_in_mid_gap_eV": 1.8, "growth_for_these_energies": {"favours_the_defect": "most", "chemical_potentials_from_elements_at_0_K_eV": {"O": -4.22}, "in_equilibrium_with": ["solid Nd₂B₄O₉ (structure by analogy)", "solid B₆O from the Materials Project"]}, "opposite_growth": {"chemical_potentials_from_elements_at_0_K_eV": {"O": -1.1}, "in_equilibrium_with": ["O₂ gas at 1000 K and 1 bar"], "adds_to_formation_energy_eV": 3.12}, "unpaired_electrons": {"+2": 0, "0": 0, "-1": 1, "-2": 0}, "capture_of_a_carrier": {"charge_before": -1, "captures": "hole", "zero_phonon_line_eV": 6.12, "relaxation_energy_eV": 2.08, "mean_phonon_energy_meV": 82, "huang_rhys_factor": 25.4, "classical_barrier_to_nonradiative_capture_eV": 1.96, "emission_peak_if_radiative_eV": 4.04, "emission_width_at_300_K_eV": 1.01}}, "ground_state": {"method": "r²SCAN", "program": "our DFT code", "energy_above_hull_meV_per_atom": 11, "magnetic_order_without_4f_moments": "none"}, "notes_on_the_results": {"notes": ["Charges from +2 to −2 were calculated, in a supercell of 80 atoms whose images lie 9.8 Å apart. There, at one mean-value k-point, away from Γ, VASP relaxed 16 defect structures with PBEsol, and then, with r²SCAN, the best at each charge that the defect held. A relaxation stops, often at its first step in the second functional, once it is predicted to gain under 4 meV more in the first or 8 meV in the second, and that gain is counted. One that runs out of steps may have up to 50 meV left. The size correction (after Kumagai and Oba) uses a static permittivity of 7.7 to 8.6 by axis. Of three sites it is on the one that is lowest at a charge of +2, by 0.07 and 0.71 eV in PBEsol. Its other charges were started only there, and on another site its levels may differ.", "The level (+2/0) takes more than one electron at once (negative U), and there the charge +1 lies 0.66 eV higher.", "At a charge of +2, its 2 nearest B (at first 1.41 to 1.49 Å away) move about 0.45 Å outwards. At a charge of 0, its 2 nearest B (at first 1.41 to 1.49 Å away) move about 0.3 Å inwards. At a charge of −1, with one unpaired electron and 50% of the atoms' spin on one B, its 2 nearest B (at first 1.41 to 1.49 Å away) move by 0.1 to 0.3 Å inwards. At a charge of −2, its 2 nearest B (at first 1.41 to 1.49 Å away) move by 0.1 to 0.4 Å inwards.", "At a charge of −1 the defect can capture a hole from the valence-band top, which frees 6.12 eV. The atoms then move, by 4.6 amu^½ Å in mass-weighted distance, and give 2.08 eV to phonons, so the emission peaks at 4.04 eV. Of that relaxation, 0.41 eV is the correction for the cell's size, mostly for the ions' polarisation beyond it. The motion and its forces are only those within the cell. By the forces that set off that motion, the phonons' mean energy is 82 meV, and so the Huang–Rhys factor is 25. That makes the band 0.97 eV wide at half its height in the cold, and 1.01 eV at 300 K. The two states' parabolas cross 2.0 eV up, which is the classical barrier to capture without light. Any error in HSE06's gap passes into these energies. Stiff modes rule the phonons' mean energy, so the Huang–Rhys factor is a lower bound. The hole is taken from its band's edge, though by this method it first traps itself in this crystal, by 0.61 eV, which would lower the zero-phonon line by as much. In our tests in GaN, this method's emission peaks were 0.15 to 0.9 eV too low.", "O₂ is taken as no richer than at 1000 K and 1 bar, and all else is at 0 K. With the Fermi level less than 2.79 eV above the valence-band top, or less than 0.22 eV below the conduction-band bottom, its energy is below zero, so it would form until it had pushed the Fermi level back.", "By this method, the last electron at a charge of −1 and −2 is bound hardly more deeply, if at all, than one that traps itself in the perfect crystal, which gains 1.26 eV with its self-interaction avoided. So it may belong or pass to the host, and those charges may not be stable. The charge −1 is stable by only 0.08 eV, which is within this method's error, so it may not be stable at all. HSE06 often makes so wide a gap too narrow, by a few tenths of an eV or, in the widest, by over 2 eV, so levels may lie further from one edge or both than is given, and one just inside the true gap may be missed. The edges' error also passes into the formation energies of charged states, and of those with a shallow or localised carrier.", "The remaining notes are on the crystal's structure and ground state.", "The crystal lies 11 meV per atom above another structure of this formula, one from the Materials Project in space group Pnma."]}, "run_times": {"this_property": ["Our DFT code, r²SCAN single point (20 atoms, 48 k-points): 6 s on 4 vCPUs (AMD EPYC).", "Our DFT code, HSE06 single point with band energies (20 atoms, 3×3×3 k-mesh, bands at 5 k-points): 58 s on 16 vCPUs (AMD EPYC).", "Our DFT code, r²SCAN single point with band energies (20 atoms, 100 k-points, bands at 4 k-points): 16 s on 4 vCPUs (AMD EPYC).", "Our DFT code, r²SCAN DFPT Γ-point phonons, permittivity and Born charges with their ground state (20 atoms, 48 k-points): 4.6 min on 16 vCPUs (AMD EPYC).", "pydefect, finite-size charge corrections, 17 runs: 2 to 3 s each on 4 vCPUs, summing to 37 s.", "Its runs, timed or not, include those on the perfect crystal, and any on an element, but not those behind its hull of competing phases."]}}